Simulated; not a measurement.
{"formula": "Ba2PtO4", "space_group": "I4/mmm", "property": "orbital make-up of the electronic states", "method": {"name": "r²SCAN, with Löwdin's projections of the states", "program": "our DFT code", "known_error": "In our tests on 61 crystals, our DFT code and VASP agreed within 0.05 eV on a centre and 1 point on a share nine times in ten, but another choice of orbitals often changes a share by 10 to 60% of itself, and typically moves a centre by 0.1 eV, or by 0.3 for an early metal's d and 0.7 for a metal's p."}, "notes": ["Our DFT code projects the states on free atoms' orbitals, made orthogonal by Löwdin's method, and our own script averages over energy, so counts and shares are approximate.", "A shell's centre is the mean energy of the middle 80% of its filled states, over all its element's atoms, and its marks are the means around their 10% and 90% points. Its count includes its share of the bonds, so a formally empty shell has one too.", "What a shell has below the lowest energy that is counted, as in the 2s bands of N, O and F, is left out, so its count can be short.", "Energies are from the Fermi level, and states are counted down to −12 eV, or −17 for Ba 5p. A shell may have gaps between its marks, so its centre is a mean and needn't be a level. Weight in a distant band can pull a mark far out, and the centre too.", "Densities of states are of both spins, and are converged to about 5%, except beside narrow peaks and in dips. Those at the Fermi level are averaged over about 0.1 eV, so beside a steep edge they take in its tail.", "The rest of the states lies in shells that aren't named, such as most elements' outer s, or in no orbital, as between the atoms. Most metals' empty p shells aren't projected on, so their neighbours' counts and shares take in part of that weight.", "The empty d shell of Ba is projected on for the shares, and not for the counts.", "The d shell of Ba is wide enough to take in part of the neighbours' states, so its weight at the Fermi level can be too high.", "These states are calculated without spin–orbit coupling, which would split Ba 5p and Pt 5d.", "The remaining notes are on the crystal's structure and ground state.", "Without a U, r²SCAN can turn an insulating oxide or halide with moments into a metal.", "r²SCAN can give a metal moments that are too large, or that the real one lacks, and can choose the wrong order."], "caution": "The crystal's structure or ground state is in some doubt; see the notes after the results.", "values": {"filled_shells": {"Ba 5p": {"electrons_per_atom": 5.9, "centre_eV": -11.41, "lower_mark_eV": -11.8, "upper_mark_eV": -10.2}, "Pt 5d": {"electrons_per_atom": 7.6, "centre_eV": -3.94, "lower_mark_eV": -6.6, "upper_mark_eV": -0.4}, "O 2p": {"electrons_per_atom": 5.2, "centre_eV": -2.76, "lower_mark_eV": -6.1, "upper_mark_eV": -0.7}}, "states_at_the_fermi_level_per_eV_per_atom": 0.44, "mean_states_per_eV_per_atom_in_ranges_from_the_fermi_level": {"−1.5 to 0 eV": 0.69, "−0.3 to 0 eV": 0.53, "0 to 0.3 eV": 0.22, "0 to 1.5 eV": 0.11}, "shares_at_the_fermi_level_percent": {"O 2p": 46, "Pt 5d": 44, "Ba 5d": 3, "the rest": 7}, "states_at_the_fermi_level_per_eV_per_atom_of_its_element": {"Ba 5d": 0.039, "Pt 5d": 1.35, "O 2p": 0.35}}, "structure": {"cell": {"a": 4.081, "c": 13.208}, "sites": [["Ba", "4e", 0, 0, 0.356], ["Pt", "2a", 0, 0, 0], ["O", "4c", 0, 0.5, 0], ["O", "4e", 0, 0, 0.155]], "relaxed_in": "r²SCAN", "starting_structure": "a calculated one from the Alexandria database"}, "ground_state": {"method": "r²SCAN", "program": "our DFT code", "energy_above_hull_meV_per_atom": 62, "magnetic_order": "ferromagnetic", "kind_of_order_is_decided_in_this_method": false}, "notes_on_the_results": {"notes": ["Within 1.5 eV of the Fermi level the density of states, per eV and atom and averaged over about 0.1 eV, is highest (1.21) at −1.45 eV. It stays above half of that from −2.83 to −1.32 eV, which reaches beyond those 1.5 eV. Within 1.5 eV of the Fermi level it is lowest (0.064) at +1.10 eV.", "The remaining notes are on the crystal's structure and ground state.", "The magnetic order is undecided, since the lowest states are too close to rank with confidence.", "The moments vanish in a run with spin–orbit coupling, so the magnetic order that is given may exist only without it."]}, "run_times": {"this_property": ["Our DFT code, r²SCAN single point with density of states, 2 runs (7 atoms, 9×9×9 k-mesh, 17×17×17 k-mesh for the density of states, spin-polarised): 24 to 38 s each on 16 vCPUs (AMD EPYC).", "Of these, the runs added for the analysis of the shells (methods run: r²SCAN) used 10 vCPU-minutes.", "Of these, the runs added for the analysis of the Fermi level (methods run: r²SCAN) used 6.4 vCPU-minutes.", "A calculation may also rest on runs that weren't added for it."]}}